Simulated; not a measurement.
{"material": "amorphous SiO₂/largely crystalline HfO₂ with an oxide layer of 75% Ta and 25% V", "family": "dipole layers between amorphous silica and largely crystalline hafnia", "design": {"dopant": "Ta", "codopant": "V", "share": 25}, "added_cations_1e14_per_cm2": {"Ta": 5.44, "V": 1.81}, "method": "Learned potentials made this structure. NEP89 quenched the two films, and PET-MAD relaxed them, and then, with every mass set to 25 u, melted the middle of the stack at 5000 K, held it at 3200 K for 4.5 ps, cooled it to 1400 K in 9 ps and then to 100 K, and relaxed it. r²SCAN at 500 eV (PAW, Γ point, dipole correction) then relaxed it for up to 12 steps, towards 0.12 eV/Å. Atoms tagged 0 stayed where the potentials put them, and those tagged 2 moved as one body. The undoped stacks' and crystalline oxides' values were calculated beforehand in the DFT code, with the same PAW files. A threshold shift is the vacuum step of a blank, which is the same stack with a layer of HfO₂, less this stack's.", "check_against_measurements": "This method missed its check: for six elements, differences between mean shifts were 0.32 V off, where 0.25 was allowed and predicting no change gives 0.44. That supports a large change's direction, and not its size. The other quantities are unchecked. No measured shift was compared for V.", "limits": "There is no silicon channel, gate metal or fixed charge, and the layer was put at the interface by hand. The potentials have no explicit long-range electrostatics. PET-MAD's energies favour large dipoles more than r²SCAN's do, so it probably exaggerates differences between layers. The slab's free faces can set its gap. The melt's height is fixed by an assumed volume for each oxide, which the added thickness mostly repeats.", "note": "This is one small glass. Its step scatters from glass to glass by 0.6 to 1.2 V, depending on the layer, so only the mean of many is a prediction. A state's shares are as the DFT code divides it among the atoms, and another division would give other shares.", "zero_of_the_shifts": "The blank only adds HfO₂ to HfO₂, which should shift nothing, yet its vacuum step lies 0.26 ± 0.05 V from that of the stack with no layer, for an unknown cause. So the zero of these shifts is unsure by about that much, and those from the blank were mostly more negative than the measured ones. This layer's mean shift is negative from the blank and positive from the stack with no layer, so the calculation doesn't show which way it moves a threshold.", "threshold_shift_of_all_cells_V": {"mean": -0.199, "standard_error": 0.051, "cells": 126, "mean_from_the_stack_with_no_layer": 0.058}, "r2SCAN": {"vacuum_step_hafnia_less_silica_eV": -1.724, "slab_gap_eV": 2.364, "highest_filled_state_shares": {"Si": 0.02, "O": 0.96, "Hf": 0.01, "Ta": 0.02, "V": 0.0}, "lowest_empty_state_shares": {"Si": 0.0, "O": 0.28, "Hf": 0.02, "Ta": 0.01, "V": 0.68}, "threshold_shift_V": 0.476, "largest_force_left_eV_per_angstrom": 0.085, "dopants": {"Ta": {"effective_coordination_number": 5.03, "oxygen_bond_angstrom": 1.942, "share_of_its_oxygens_on_Si": 0.17, "share_of_its_oxygens_on_Hf": 0.66}, "V": {"effective_coordination_number": 4.67, "oxygen_bond_angstrom": 1.807, "share_of_its_oxygens_on_Si": 0.0, "share_of_its_oxygens_on_Hf": 0.82}}, "Si_O_Si_bridges": 45, "oxygens_on_one_Si": 6, "O_O_bonds": 0}, "structure_from_the_learned_potentials": {"cell_angstrom": [10.5, 10.5, 30.0], "elements": "Si O O O O O O Si O Si O O Si O Si Si O O O O O O O Si O Si Si Si O Si O O Si O Si O O O Si Si O O O O O O Si Si O O O O O O Si Si O O O O O Si Si O O O O Si O Si O Si Hf O O Hf O O Hf Hf Hf O O Hf O O Hf O O O O O O Hf Hf O O Hf O O O O O O O O Hf O O Hf O O Hf Hf O O Hf O O O O O O Hf O Hf O O O Hf O O O Hf Hf Hf Hf O O O O O Hf Hf O O O O O O O Ta O O V O O Ta O O Ta Ta Ta O O Ta O O O O O V", "tags": "1110101010101110100110010101011000111110100101100001110011010011010000012111122211122211212122121112111211122212212212112221211112122121212122221111111111111111111111111111", "positions_angstrom": [[6.993, 4.301, 11.931], [2.302, 10.409, 11.316], [8.407, 1.79, 16.428], [4.388, 4.452, 6.238], [2.482, 7.674, 11.768], [7.135, 4.186, 6.171], [1.368, 2.855, 10.012], [8.097, 5.47, 6.546], [5.614, 3.539, 12.292], [2.338, 1.19, 5.982], [6.524, 1.344, 9.976], [5.652, 2.505, 7.615], [5.985, 7.78, 9.722], [7.255, 6.783, 9.767], [10.439, 6.249, 13.661], [0.326, 8.301, 8.607], [8.246, 8.304, 12.044], [5.387, 7.601, 8.216], [7.51, 8.94, 7.149], [7.106, 0.032, 12.369], [3.459, 0.633, 17.615], [2.685, 3.723, 7.95], [7.8, 0.941, 7.74], [1.903, 3.391, 11.517], [9.202, 10.196, 5.594], [6.244, 0.115, 11.006], [0.176, 9.542, 5.925], [2.606, 6.198, 12.416], [9.549, 5.746, 5.846], [3.418, 1.035, 11.031], [10.011, 6.464, 12.08], [5.148, 8.707, 5.954], [6.307, 1.23, 8.387], [0.181, 9.492, 7.539], [1.722, 8.936, 11.104], [6.73, 5.865, 12.277], [9.653, 7.99, 9.724], [4.991, 7.284, 10.887], [7.335, 5.269, 9.23], [5.132, 10.328, 6.21], [8.087, 3.618, 12.915], [1.743, 5.409, 6.01], [5.978, 4.854, 8.452], [4.141, 6.117, 12.997], [0.517, 6.892, 7.817], [3.481, 1.548, 9.489], [5.471, 6.877, 12.399], [0.481, 6.482, 6.243], [0.49, 7.967, 5.457], [2.345, 2.781, 5.525], [3.814, 0.568, 5.665], [6.43, 9.287, 10.086], [1.633, 8.658, 9.502], [1.018, 3.283, 12.859], [2.765, 4.144, 6.38], [6.256, 7.944, 6.885], [7.576, 4.221, 10.429], [5.956, 8.206, 13.198], [8.501, 5.274, 8.122], [4.748, 0.309, 11.526], [6.557, 0.323, 5.547], [7.849, 10.387, 6.478], [7.345, 9.095, 13.126], [0.259, 8.981, 11.795], [1.267, 0.123, 5.353], [2.387, 4.955, 11.379], [5.297, 0.058, 7.836], [2.272, 2.344, 8.696], [1.971, 1.234, 7.566], [5.749, 4.013, 7.061], [7.004, 6.656, 6.266], [9.625, 7.903, 11.367], [9.88, 2.301, 24.212], [8.382, 0.914, 18.774], [3.133, 2.369, 11.888], [6.573, 5.766, 20.406], [5.91, 5.404, 14.729], [3.482, 4.049, 24.639], [2.04, 7.548, 23.117], [4.63, 5.798, 24.205], [0.109, 6.033, 20.573], [9.579, 6.879, 17.122], [9.978, 7.946, 20.27], [9.878, 5.8, 24.22], [5.88, 5.799, 22.62], [5.922, 0.548, 24.586], [8.347, 2.291, 20.365], [8.691, 5.714, 20.076], [8.73, 7.551, 24.647], [7.997, 9.301, 14.569], [8.734, 0.557, 24.647], [4.203, 9.06, 18.774], [8.731, 4.048, 24.642], [4.629, 9.295, 24.21], [8.836, 5.319, 18.053], [0.63, 9.293, 22.635], [2.809, 2.661, 19.419], [4.358, 2.416, 20.525], [7.271, 3.91, 21.073], [0.673, 4.051, 24.585], [4.823, 7.071, 20.488], [8.724, 9.304, 17.754], [1.902, 7.446, 20.967], [3.158, 9.297, 22.823], [10.207, 9.991, 16.089], [2.361, 8.714, 16.108], [3.05, 7.854, 17.73], [8.409, 2.301, 22.823], [0.674, 0.55, 24.585], [7.295, 7.55, 23.113], [7.53, 0.489, 21.059], [3.482, 7.548, 24.638], [9.881, 9.299, 24.222], [3.273, 5.772, 20.409], [8.408, 9.302, 22.836], [3.154, 5.798, 22.822], [8.381, 9.391, 19.837], [0.636, 2.299, 22.63], [7.843, 3.375, 18.599], [4.65, 0.441, 20.395], [0.628, 5.803, 22.633], [3.161, 2.297, 22.828], [5.923, 4.055, 24.585], [1.059, 3.135, 18.668], [3.482, 0.546, 24.641], [5.356, 9.012, 20.56], [9.732, 4.998, 14.424], [5.554, 2.104, 18.886], [6.803, 5.973, 18.397], [7.296, 0.551, 23.119], [7.291, 7.362, 16.097], [8.407, 5.801, 22.832], [5.922, 7.545, 24.581], [5.089, 3.736, 14.17], [7.293, 4.051, 23.113], [1.661, 10.421, 16.65], [4.629, 2.298, 24.218], [7.192, 7.817, 20.919], [5.883, 2.305, 22.635], [6.475, 9.603, 19.066], [0.672, 7.55, 24.595], [5.883, 9.294, 22.628], [2.044, 4.048, 23.112], [2.045, 0.547, 23.114], [4.533, 6.983, 16.703], [5.966, 0.777, 16.979], [7.993, 4.417, 16.378], [6.606, 2.723, 15.068], [5.437, 4.09, 16.984], [0.346, 1.256, 17.811], [3.2, 3.585, 14.608], [8.997, 8.298, 15.961], [1.776, 4.554, 20.948], [10.004, 2.335, 14.632], [4.968, 0.336, 18.313], [10.169, 2.758, 20.026], [0.232, 5.022, 18.773], [1.447, 2.873, 14.794], [10.036, 7.547, 14.545], [1.556, 6.052, 13.652], [6.048, 6.02, 16.498], [8.589, 3.463, 14.711], [1.022, 9.388, 20.412], [10.024, 10.457, 20.331], [1.521, 9.208, 18.569], [6.658, 2.699, 17.214], [2.67, 6.134, 18.623], [2.084, 0.261, 21.038], [4.812, 4.445, 20.404], [1.973, 1.137, 15.092], [1.154, 3.446, 16.589], [9.268, 0.617, 17.333]]}, "structure_after_r2SCAN": {"cell_angstrom": [10.5, 10.5, 30.0], "elements": "Si O O O O O O Si O Si O O Si O Si Si O O O O O O O Si O Si Si Si O Si O O Si O Si O O O Si Si O O O O O O Si Si O O O O O O Si Si O O O O O Si Si O O O O Si O Si O Si Hf O O Hf O O Hf Hf Hf O O Hf O O Hf O O O O O O Hf Hf O O Hf O O O O O O O O Hf O O Hf O O Hf Hf O O Hf O O O O O O Hf O Hf O O O Hf O O O Hf Hf Hf Hf O O O O O Hf Hf O O O O O O O Ta O O V O O Ta O O Ta Ta Ta O O Ta O O O O O V", "tags": "1110101010101110100110010101011000111110100101100001110011010011010000012111122211122211212122121112111211122212212212112221211112122121212122221111111111111111111111111111", "positions_angstrom": [[6.915, 4.259, 11.863], [2.252, 10.42, 11.324], [8.378, 1.733, 16.313], [4.388, 4.452, 6.238], [2.427, 7.68, 11.774], [7.135, 4.186, 6.171], [1.343, 2.841, 9.988], [8.097, 5.47, 6.546], [5.541, 3.466, 12.162], [2.338, 1.19, 5.982], [6.504, 1.33, 9.978], [5.652, 2.505, 7.615], [5.957, 7.76, 9.719], [7.249, 6.787, 9.771], [10.354, 6.163, 13.604], [0.326, 8.301, 8.607], [8.2, 8.281, 12.027], [5.387, 7.601, 8.216], [7.51, 8.94, 7.149], [7.053, 0.013, 12.362], [3.331, 0.509, 17.457], [2.685, 3.723, 7.95], [7.8, 0.941, 7.74], [1.849, 3.4, 11.481], [9.202, 10.196, 5.594], [6.192, 0.11, 11.003], [0.176, 9.542, 5.925], [2.536, 6.196, 12.395], [9.549, 5.746, 5.846], [3.37, 1.042, 11.038], [9.948, 6.426, 12.025], [5.148, 8.707, 5.954], [6.307, 1.23, 8.387], [0.181, 9.492, 7.539], [1.672, 8.943, 11.116], [6.644, 5.814, 12.229], [9.637, 7.997, 9.708], [4.927, 7.218, 10.827], [7.332, 5.278, 9.22], [5.132, 10.328, 6.21], [8.009, 3.543, 12.817], [1.743, 5.409, 6.01], [5.978, 4.854, 8.452], [4.058, 6.12, 12.974], [0.517, 6.892, 7.817], [3.474, 1.557, 9.502], [5.385, 6.829, 12.345], [0.481, 6.482, 6.243], [0.49, 7.967, 5.457], [2.345, 2.781, 5.525], [3.814, 0.568, 5.665], [6.358, 9.27, 10.111], [1.616, 8.669, 9.514], [0.922, 3.293, 12.784], [2.765, 4.144, 6.38], [6.256, 7.944, 6.885], [7.566, 4.208, 10.392], [5.876, 8.167, 13.123], [8.501, 5.274, 8.122], [4.704, 0.331, 11.544], [6.557, 0.323, 5.547], [7.849, 10.387, 6.478], [7.258, 9.056, 13.079], [0.206, 8.968, 11.799], [1.267, 0.123, 5.353], [2.336, 4.959, 11.347], [5.297, 0.058, 7.836], [2.272, 2.344, 8.696], [1.971, 1.234, 7.566], [5.749, 4.013, 7.061], [7.004, 6.656, 6.266], [9.583, 7.888, 11.347], [9.647, 2.165, 24.018], [8.209, 0.768, 18.595], [3.08, 2.379, 11.901], [6.36, 5.627, 20.211], [5.789, 5.133, 14.548], [3.249, 3.914, 24.444], [1.806, 7.413, 22.922], [4.397, 5.662, 24.01], [-0.112, 5.923, 20.391], [9.381, 6.751, 17.034], [9.764, 7.833, 20.09], [9.645, 5.664, 24.026], [5.647, 5.663, 22.426], [5.689, 0.412, 24.392], [8.159, 2.149, 20.17], [8.473, 5.582, 19.921], [8.497, 7.416, 24.453], [7.85, 9.242, 14.55], [8.5, 0.421, 24.452], [4.079, 8.874, 18.512], [8.498, 3.913, 24.448], [4.396, 9.16, 24.016], [8.649, 5.159, 17.907], [0.396, 9.158, 22.441], [2.7, 2.524, 19.302], [4.287, 2.278, 20.345], [7.041, 3.759, 20.878], [0.44, 3.916, 24.391], [4.592, 6.939, 20.307], [8.598, 9.19, 17.609], [1.679, 7.311, 20.781], [2.924, 9.161, 22.628], [10.087, 9.899, 15.969], [2.257, 8.635, 15.891], [2.904, 7.692, 17.475], [8.176, 2.166, 22.629], [0.44, 0.414, 24.391], [7.062, 7.415, 22.919], [7.3, 0.358, 20.873], [3.249, 7.412, 24.443], [9.648, 9.164, 24.028], [3.065, 5.63, 20.2], [8.175, 9.167, 22.642], [2.921, 5.663, 22.627], [8.196, 9.283, 19.67], [0.403, 2.164, 22.435], [7.709, 3.243, 18.43], [4.438, 0.274, 20.14], [0.395, 5.667, 22.439], [2.928, 2.162, 22.634], [5.69, 3.919, 24.391], [0.937, 3.046, 18.597], [3.249, 0.411, 24.447], [5.163, 8.858, 20.349], [9.685, 4.874, 14.345], [5.486, 1.953, 18.742], [6.587, 5.786, 18.213], [7.063, 0.416, 22.924], [7.138, 7.163, 15.896], [8.174, 5.666, 22.638], [5.689, 7.409, 24.387], [4.982, 3.456, 14.045], [7.06, 3.916, 22.919], [1.562, 10.322, 16.475], [4.396, 2.163, 24.023], [6.972, 7.693, 20.726], [5.65, 2.169, 22.44], [6.3, 9.473, 18.865], [0.439, 7.415, 24.4], [5.65, 9.159, 22.434], [1.811, 3.912, 22.918], [1.812, 0.412, 22.92], [4.362, 6.74, 16.492], [5.841, 0.65, 16.804], [7.827, 4.298, 16.21], [6.557, 2.503, 14.901], [5.287, 3.854, 16.76], [0.251, 1.13, 17.718], [3.091, 3.521, 14.552], [8.826, 8.169, 15.876], [1.543, 4.411, 20.724], [9.924, 2.191, 14.472], [4.836, 0.174, 18.148], [9.98, 2.642, 19.867], [0.034, 4.908, 18.624], [1.335, 2.823, 14.708], [9.914, 7.452, 14.487], [1.477, 6.019, 13.621], [5.904, 5.812, 16.292], [8.515, 3.321, 14.59], [0.832, 9.242, 20.193], [9.842, 10.336, 20.144], [1.373, 9.053, 18.368], [6.551, 2.516, 17.039], [2.464, 6.009, 18.428], [1.882, 0.1, 20.847], [4.614, 4.326, 20.197], [1.872, 1.077, 14.959], [0.998, 3.345, 16.512], [9.203, 0.506, 17.183]]}, "run_times": ["melt and quench of 2 cells with the learned potential PET-MAD, 64 runs (172 atoms): 2,149 to 5,078 s each on 4 vCPUs (AMD EPYC, Intel Xeon).", "r²SCAN relaxation, 128 runs (172 atoms): 144 to 738 s each on 16 vCPUs (AMD EPYC, Intel Xeon).", "HSE06 single point, 4 runs (172 atoms): 580 to 1,245 s each on 16 vCPUs (AMD EPYC, Intel Xeon)."]}